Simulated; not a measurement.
{"formula": "TaNb5", "space_group": "Cmmm", "property": "relaxed structure and formation energy", "method": {"name": "r²SCAN", "program": "dft", "known_error": "On alloys and other crystals with few anions or none in our tests, it missed measured formation enthalpies by 0.05 eV per atom and volumes by 1.5% on average. Its competing phases and elements may have used any of our builds. Put on one zero, their energies agreed within 0.13 meV per atom in nine of ten, but about one magnetic run in fifty ended in another state."}, "notes": ["A learned potential took the relaxation's first steps, and DFT finished it. No distortion of lower symmetry was looked for, except any that an order of spins or orbitals brings, so the crystal may be unstable against one.", "The values with spin–orbit coupling rest on a further run, with no atom moved. All the others leave it out.", "The hull is built from a list of measured and predicted phases of these elements, in the same method. Most of those were relaxed by a learned potential and then loosely by DFT, which in a few left the potential's cell as it was.", "In our tests the cohesive energies of 22 transition metals missed by 0.4 eV per atom on average, and a compound carries its elements' errors in proportion.", "The states at the Fermi level are averaged over about 0.1 eV.", "A label such as Nb1 counts that element's sites, in the structure's order.", "The formation energy is relative to bcc Ta and bcc Nb."], "values": {"formation_energy_eV_per_atom": 0.001, "energy_above_hull_meV_per_atom": 3, "cohesive_energy_eV_per_atom": 6.69, "band_gap_eV": 0.0, "states_at_fermi_level_per_eV_per_atom": 1.41, "unenhanced_sommerfeld_coefficient_mJ_per_K2_per_mol_of_atoms": 3.33, "density_g_per_cm3": 9.91, "volume_Å3_per_atom": 18.03, "magnetic_order": "none", "formation_energy_with_spin_orbit_eV_per_atom": -0.001, "band_gap_with_spin_orbit_eV": 0.0, "states_at_fermi_level_with_spin_orbit_per_eV_per_atom": 1.42, "dimensions_of_bonding": 3, "is_polar": false, "nearest_neighbours_Å": {"Nb–Nb": 2.84, "Ta–Nb": 2.85}, "neighbours": {"Ta": "14 Nb (8 at 2.85 to 2.88 and 6 at 3.29 to 3.30 Å)", "Nb1": "10 Nb (4 at 2.86, 4 at 2.87 and 2 at 3.30 Å) and 4 Ta at 3.30 Å", "Nb2": "11 Nb (6 at 2.84 to 2.86 and 5 at 3.30 to 3.34 Å) and 3 Ta (2 at 2.88 and 1 at 3.29 Å)", "Nb3": "12 Nb (2 at 2.84, 4 at 2.87 and 6 at 3.30 Å) and 2 Ta at 2.85 Å"}, "lowest_mixture_of_other_formulas": [{"formula": "Ta3Nb13", "space_group": "Amm2", "share_of_atoms": 0.833, "formation_energy_eV_per_atom": -0.003, "structure_is_from": "Alexandria"}, {"formula": "TaNb15", "space_group": "Cmmm", "share_of_atoms": 0.167, "formation_energy_eV_per_atom": -0.001, "structure_is_by_analogy": true}], "energy_above_that_mixture_meV_per_atom": 3}, "structure": {"cell": {"a": 4.693, "b": 9.914, "c": 4.649}, "sites": [["Ta", "2a", 0, 0, 0], ["Nb", "2c", 0.5, 0, 0.5], ["Nb", "4i", 0, 0.3318, 0], ["Nb", "4j", 0, 0.1667, 0.5]], "relaxed_in": "r²SCAN", "before_relaxation": {"source": "a calculated one from the Alexandria database", "space_group": "Cmmm", "cell": {"a": 4.67, "b": 9.94, "c": 4.708}, "sites": [["Ta", "2a", 0, 0, 0], ["Nb", "2c", 0.5, 0, 0.5], ["Nb", "4i", 0, 0.3319, 0], ["Nb", "4j", 0, 0.1663, 0.5]]}}, "notes_on_the_results": {"notes": ["No lower state came from starting with parallel or opposed spins."]}, "run_times": {"relaxation_and_ground_state": ["The learned potential PET-MAD, first guess at the structure, which DFT may not use (6 atoms): 12 s on 4 vCPUs (AMD EPYC).", "r²SCAN single point, 13 runs (6 atoms): from 9 s (96 k-points, spin-polarised) to 18 s (288 k-points, spin-polarised, light settings) on 4 vCPUs (AMD EPYC), summing to 2.9 min.", "r²SCAN relaxation (6 atoms, 360 k-points, 7 steps): 16 s on 4 vCPUs (AMD EPYC).", "r²SCAN relaxation (6 atoms, 864 k-points, 8 steps): 14 s on 16 vCPUs (AMD EPYC).", "r²SCAN single point with band energies (6 atoms, 432 k-points, bands at 342 k-points): 8 s on 16 vCPUs (AMD EPYC).", "r²SCAN single point with density of states (6 atoms, 216 k-points, 1,728-point k-mesh for the density of states): 14 s on 4 vCPUs (AMD EPYC).", "r²SCAN+SOC single point with density of states (6 atoms, 216 k-points, 1,728-point k-mesh for the density of states): 19 s on 16 vCPUs (AMD EPYC).", "Together these used 25 vCPU-minutes."]}}